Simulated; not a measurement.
{"material": "amorphous SiO₂/largely crystalline HfO₂ with an oxide layer of 75% B and 25% Sn", "family": "dipole layers between amorphous silica and largely crystalline hafnia", "design": {"dopant": "Sn", "codopant": "B", "share": 75}, "added_cations_1e14_per_cm2": {"B": 5.44, "Sn": 1.81}, "method": "Learned potentials made this structure. NEP89 quenched the two films, and PET-MAD relaxed them, and then, with every mass set to 25 u, melted the middle of the stack at 5000 K, held it at 3200 K for 4.5 ps, cooled it to 1400 K in 9 ps and then to 100 K, and relaxed it. r²SCAN at 500 eV (PAW, Γ point, dipole correction) then relaxed it for up to 12 steps, towards 0.12 eV/Å. Atoms tagged 0 stayed where the potentials put them, and those tagged 2 moved as one body. The undoped stacks' and crystalline oxides' values were calculated beforehand in the DFT code, with the same PAW files. A threshold shift is the vacuum step of a blank, which is the same stack with a layer of HfO₂, less this stack's.", "check_against_measurements": "This method missed its check: for six elements, differences between mean shifts were 0.32 V off, where 0.25 was allowed and predicting no change gives 0.44. That supports a large change's direction, and not its size. The other quantities are unchecked. No measured shift was compared for B. No measured shift was compared for Sn.", "limits": "There is no silicon channel, gate metal or fixed charge, and the layer was put at the interface by hand. The potentials have no explicit long-range electrostatics. PET-MAD's energies favour large dipoles more than r²SCAN's do, so it probably exaggerates differences between layers. The slab's free faces can set its gap. The melt's height is fixed by an assumed volume for each oxide, which the added thickness mostly repeats.", "note": "This is one small glass. Its step scatters from glass to glass by 0.6 to 1.2 V, depending on the layer, so only the mean of many is a prediction. A state's shares are as the DFT code divides it among the atoms, and another division would give other shares.", "zero_of_the_shifts": "The blank only adds HfO₂ to HfO₂, which should shift nothing, yet its vacuum step lies 0.26 ± 0.05 V from that of the stack with no layer, for an unknown cause. So the zero of these shifts is unsure by about that much, and those from the blank were mostly more negative than the measured ones. This layer's mean shift is negative from the blank and positive from the stack with no layer, so the calculation doesn't show which way it moves a threshold.", "threshold_shift_of_all_cells_V": {"mean": -0.013, "standard_error": 0.08, "cells": 111, "mean_from_the_stack_with_no_layer": 0.24}, "r2SCAN": {"vacuum_step_hafnia_less_silica_eV": -1.582, "slab_gap_eV": 2.186, "highest_filled_state_shares": {"O": 0.94, "Si": 0.01, "Hf": 0.04, "Sn": 0.0, "B": 0.02}, "lowest_empty_state_shares": {"O": 0.54, "Si": 0.01, "Hf": 0.03, "Sn": 0.39, "B": 0.02}, "threshold_shift_V": 0.305, "largest_force_left_eV_per_angstrom": 0.839, "dopants": {"B": {"effective_coordination_number": 2.93, "oxygen_bond_angstrom": 1.377, "share_of_its_oxygens_on_Si": 0.33, "share_of_its_oxygens_on_Hf": 0.61}, "Sn": {"effective_coordination_number": 5.16, "oxygen_bond_angstrom": 2.068, "share_of_its_oxygens_on_Si": 0.09, "share_of_its_oxygens_on_Hf": 0.82}}, "Si_O_Si_bridges": 44, "oxygens_on_one_Si": 8, "O_O_bonds": 0}, "structure_from_the_learned_potentials": {"cell_angstrom": [10.5, 10.5, 29.0], "elements": "O O O O O O Si O Si Si Si O O O O O Si Si Si O O O O O O Si Si Si O O O Si O O O O Si O O O O Si O O O O Si Si O O Si Si O O Si O O O O O Si Si Si Si O O O Si O O O Si O O Hf O O Hf Hf Hf O O O Hf O O O O Hf O O O Hf O O Hf O O O O Hf O Hf O O Hf O O O O O O Hf Hf Hf O Hf Hf O O O Hf Hf O Hf O O O Hf O Hf O O O O O O O O Hf Hf O O Hf Sn O O O B B O O B O Sn B B O B O O O O O O", "tags": "010001100100101110101101100111011110100001101111011100001100000110101010222211121121122122122121222111221222211122111111122211121211212121222211111111111111111111111", "positions_angstrom": [[2.609, 7.785, 8.383], [6.118, 3.97, 12.64], [5.663, 5.964, 8.6], [4.306, 8.141, 6.435], [8.296, 1.01, 6.272], [7.31, 7.959, 12.067], [9.348, 1.081, 12.01], [8.242, 5.737, 7.595], [5.286, 4.387, 8.534], [8.935, 3.872, 11.553], [10.488, 8.053, 6.549], [6.395, 3.799, 7.525], [3.753, 4.743, 11.785], [2.153, 3.563, 5.815], [5.369, 3.701, 10.017], [1.475, 9.971, 9.132], [2.14, 4.666, 11.717], [8.825, 5.439, 6.109], [1.315, 8.357, 9.155], [3.838, 4.085, 7.872], [4.707, 0.498, 10.532], [1.581, 6.026, 12.389], [0.274, 1.742, 6.105], [8.36, 2.316, 11.517], [0.704, 8.251, 13.449], [6.728, 1.001, 6.602], [0.624, 3.317, 6.349], [0.31, 7.908, 15.023], [7.847, 7.052, 9.769], [10.052, 0.262, 10.79], [6.477, 1.127, 8.23], [5.813, 0.132, 9.401], [1.581, 3.328, 12.362], [7.032, 9.98, 10.285], [4.425, 2.233, 12.203], [6.797, 8.0, 7.619], [0.704, 3.587, 9.5], [1.538, 8.068, 6.031], [9.853, 0.628, 8.299], [2.889, 5.972, 6.36], [6.051, 10.086, 6.178], [0.711, 7.341, 12.094], [1.164, 2.039, 9.714], [4.785, 4.361, 5.455], [0.237, 9.29, 15.917], [1.777, 4.627, 10.106], [4.602, 0.639, 12.16], [0.42, 0.629, 9.506], [9.567, 6.902, 5.811], [9.762, 3.939, 10.133], [7.246, 9.573, 11.86], [8.174, 6.766, 11.317], [9.976, 4.324, 5.779], [4.895, 9.647, 8.5], [7.15, 6.618, 8.412], [6.222, 2.207, 5.618], [5.962, 10.219, 12.676], [1.294, 7.986, 10.717], [7.487, 4.775, 5.346], [0.604, 3.731, 7.904], [3.409, 4.463, 6.338], [5.507, 8.925, 7.181], [6.265, 3.812, 5.904], [4.932, 3.666, 11.605], [9.077, 3.318, 18.749], [0.049, 7.833, 8.201], [10.484, 1.651, 12.949], [2.859, 7.511, 6.8], [7.932, 5.174, 11.502], [9.984, 9.557, 6.2], [8.45, 10.35, 12.602], [9.77, 0.587, 6.692], [8.783, 3.719, 21.64], [1.79, 8.97, 21.647], [7.033, 10.384, 22.125], [3.533, 1.324, 23.654], [0.077, 5.744, 20.077], [3.676, 9.745, 18.202], [0.032, 4.479, 17.934], [5.285, 2.471, 23.228], [5.394, 7.744, 14.733], [8.475, 0.721, 17.816], [3.538, 9.015, 23.605], [8.586, 1.645, 19.666], [5.772, 5.753, 17.839], [1.786, 6.248, 21.837], [7.036, 6.574, 23.649], [3.574, 6.188, 16.409], [7.035, 5.133, 22.124], [1.786, 3.72, 21.643], [5.298, 4.382, 14.793], [5.288, 3.717, 21.641], [3.534, 10.383, 22.129], [8.766, 5.826, 18.325], [8.785, 8.968, 21.643], [7.508, 1.735, 15.902], [0.036, 6.574, 23.652], [5.283, 0.996, 21.84], [7.035, 1.325, 23.65], [1.294, 3.524, 19.29], [7.29, 4.399, 18.409], [3.393, 2.719, 20.06], [8.784, 2.471, 23.225], [3.536, 3.766, 23.599], [6.786, 2.698, 19.602], [1.787, 7.719, 23.229], [1.785, 0.998, 21.839], [0.034, 1.326, 23.652], [3.537, 6.572, 23.65], [8.623, 8.67, 18.082], [7.533, 5.865, 15.754], [3.531, 5.636, 20.08], [0.035, 10.385, 22.128], [3.535, 5.133, 22.124], [8.914, 7.262, 19.624], [3.67, 9.816, 16.048], [10.366, 9.828, 18.126], [5.132, 9.614, 14.737], [6.747, 5.303, 20.111], [3.726, 10.463, 13.332], [7.021, 0.19, 20.004], [5.286, 7.72, 23.225], [1.785, 2.471, 23.227], [0.034, 9.016, 23.603], [5.317, 6.859, 19.447], [9.735, 5.036, 16.144], [1.781, 10.405, 17.742], [8.785, 0.995, 21.837], [1.863, 6.738, 19.632], [5.283, 8.968, 21.641], [5.514, 6.04, 15.791], [6.781, 3.117, 16.984], [5.286, 6.245, 21.835], [0.56, 2.878, 16.861], [7.032, 9.017, 23.6], [5.223, 0.686, 18.08], [7.035, 3.768, 23.601], [7.016, 7.788, 19.902], [0.032, 3.767, 23.599], [0.035, 5.135, 22.125], [8.786, 7.72, 23.228], [8.786, 6.247, 21.838], [10.206, 0.352, 19.874], [5.068, 1.681, 19.815], [6.928, 9.778, 18.069], [3.746, 0.06, 20.055], [9.335, 2.116, 15.434], [1.537, 7.032, 15.605], [5.966, 3.552, 13.958], [0.419, 3.045, 13.198], [0.322, 8.195, 19.201], [6.661, 10.304, 15.937], [2.171, 3.261, 20.181], [5.418, 8.504, 17.967], [1.834, 0.35, 15.522], [2.279, 6.388, 16.544], [8.882, 5.978, 15.662], [9.404, 7.125, 15.056], [0.029, 2.788, 15.602], [0.806, 3.175, 14.571], [3.341, 7.99, 19.136], [6.476, 2.341, 14.325], [9.689, 7.029, 11.714], [1.601, 5.976, 17.749], [9.841, 4.009, 12.857]]}, "structure_after_r2SCAN": {"cell_angstrom": [10.5, 10.5, 29.0], "elements": "O O O O O O Si O Si Si Si O O O O O Si Si Si O O O O O O Si Si Si O O O Si O O O O Si O O O O Si O O O O Si Si O O Si Si O O Si O O O O O Si Si Si Si O O O Si O O O Si O O Hf O O Hf Hf Hf O O O Hf O O O O Hf O O O Hf O O Hf O O O O Hf O Hf O O Hf O O O O O O Hf Hf Hf O Hf Hf O O O Hf Hf O Hf O O O Hf O Hf O O O O O O O O Hf Hf O O Hf Sn O O O B B O O B O Sn B B O B O O O O O O", "tags": "010001100100101110101101100111011110100001101111011100001100000110101010222211121121122122122121222111221222211122111111122211121211212121222211111111111111111111111", "positions_angstrom": [[2.609, 7.785, 8.383], [5.903, 4.417, 12.641], [5.663, 5.964, 8.6], [4.306, 8.141, 6.435], [8.296, 1.01, 6.272], [7.171, 8.016, 12.096], [9.304, 1.045, 12.083], [8.242, 5.737, 7.595], [5.286, 4.387, 8.534], [8.939, 3.879, 11.639], [10.488, 8.053, 6.549], [6.395, 3.799, 7.525], [3.623, 4.906, 11.599], [2.153, 3.563, 5.815], [5.43, 3.772, 10.02], [1.436, 9.965, 9.22], [2.036, 4.723, 11.774], [8.825, 5.439, 6.109], [1.312, 8.349, 9.134], [3.838, 4.085, 7.872], [4.612, 0.656, 10.41], [1.42, 6.048, 12.486], [0.274, 1.742, 6.105], [8.337, 2.34, 11.768], [0.651, 8.504, 13.202], [6.728, 1.001, 6.602], [0.624, 3.317, 6.349], [0.014, 8.591, 14.695], [7.774, 6.993, 9.825], [9.936, 0.278, 10.809], [6.477, 1.127, 8.23], [5.771, 0.174, 9.375], [1.733, 3.359, 12.599], [6.925, 10.047, 10.36], [4.465, 2.45, 12.1], [6.797, 8.0, 7.619], [0.565, 3.563, 9.498], [1.538, 8.068, 6.031], [9.853, 0.628, 8.299], [2.889, 5.972, 6.36], [6.051, 10.086, 6.178], [0.651, 7.391, 12.025], [1.072, 2.042, 9.788], [4.785, 4.361, 5.455], [-0.096, 10.173, 15.131], [1.519, 4.624, 10.23], [4.481, 0.866, 12.002], [0.36, 0.616, 9.542], [9.567, 6.902, 5.811], [9.596, 3.836, 10.136], [7.1, 9.642, 11.932], [8.094, 6.819, 11.381], [9.976, 4.324, 5.779], [4.895, 9.647, 8.5], [7.15, 6.618, 8.412], [6.222, 2.207, 5.618], [5.805, 10.448, 12.672], [1.334, 7.866, 10.655], [7.487, 4.775, 5.346], [0.604, 3.731, 7.904], [3.409, 4.463, 6.338], [5.507, 8.925, 7.181], [6.265, 3.812, 5.904], [4.871, 3.9, 11.536], [8.585, 4.381, 18.675], [0.049, 7.833, 8.201], [10.588, 1.564, 12.957], [2.859, 7.511, 6.8], [8.015, 5.22, 11.704], [9.984, 9.557, 6.2], [8.352, 10.36, 12.676], [9.77, 0.587, 6.692], [8.275, 4.766, 21.514], [1.282, 10.017, 21.521], [6.525, 11.431, 21.999], [3.025, 2.371, 23.528], [-0.448, 6.76, 19.932], [3.138, 10.836, 18.038], [-0.45, 5.467, 17.814], [4.777, 3.518, 23.102], [4.897, 8.528, 14.813], [8.01, 1.742, 17.824], [3.031, 10.062, 23.479], [8.054, 2.758, 19.634], [5.268, 6.762, 17.718], [1.278, 7.295, 21.711], [6.528, 7.622, 23.524], [3.076, 6.81, 16.232], [6.527, 6.181, 21.998], [1.278, 4.768, 21.517], [4.848, 5.09, 14.629], [4.78, 4.764, 21.515], [3.026, 11.43, 22.003], [8.323, 6.871, 18.098], [8.277, 10.015, 21.518], [7.055, 2.58, 15.985], [-0.471, 7.622, 23.526], [4.776, 2.044, 21.714], [6.528, 2.372, 23.524], [0.75, 4.488, 19.195], [6.829, 5.46, 18.275], [2.905, 3.797, 19.954], [8.276, 3.519, 23.099], [3.028, 4.813, 23.473], [6.266, 3.801, 19.473], [1.279, 8.766, 23.104], [1.278, 2.045, 21.713], [-0.473, 2.373, 23.526], [3.029, 7.62, 23.524], [8.223, 9.701, 17.926], [7.093, 6.77, 15.579], [3.063, 6.761, 19.951], [-0.473, 11.432, 22.002], [3.028, 6.181, 21.998], [8.409, 8.229, 19.486], [3.171, 10.941, 15.778], [9.841, 10.919, 18.172], [4.843, 10.383, 14.705], [6.374, 6.516, 19.96], [3.471, 10.843, 13.142], [6.488, 1.284, 19.902], [4.778, 8.767, 23.1], [1.277, 3.518, 23.102], [-0.474, 10.063, 23.477], [4.775, 7.908, 19.283], [9.309, 5.903, 15.969], [1.144, 11.351, 17.28], [8.277, 2.042, 21.711], [1.339, 7.797, 19.545], [4.776, 10.016, 21.515], [5.05, 6.736, 15.666], [6.415, 4.174, 16.819], [4.778, 7.293, 21.709], [0.027, 3.755, 16.821], [6.525, 10.064, 23.474], [4.725, 1.728, 17.947], [6.527, 4.815, 23.476], [6.496, 8.99, 19.558], [-0.476, 4.814, 23.473], [-0.473, 6.182, 21.999], [8.278, 8.767, 23.102], [8.278, 7.294, 21.712], [9.748, 1.451, 19.812], [4.563, 2.727, 19.688], [6.436, 10.655, 18.115], [3.178, 1.12, 19.874], [8.917, 2.758, 15.306], [1.137, 7.997, 15.656], [5.533, 4.147, 13.95], [0.492, 2.986, 13.184], [-0.211, 9.239, 19.173], [6.274, 11.117, 15.996], [1.66, 4.282, 20.087], [4.786, 9.565, 17.821], [1.358, 0.973, 15.18], [1.853, 7.202, 16.491], [8.452, 6.848, 15.49], [9.036, 7.959, 14.839], [-0.375, 3.211, 15.687], [0.778, 2.876, 14.748], [2.699, 9.067, 18.868], [5.884, 2.915, 14.449], [9.607, 7.176, 11.69], [1.165, 6.881, 17.706], [9.98, 3.947, 12.877]]}, "run_times": ["melt and quench of 2 cells with the learned potential PET-MAD, 64 runs (165 atoms): 3,891 to 7,274 s each on 4 vCPUs (AMD EPYC).", "r²SCAN relaxation, 127 runs (165 atoms): 132 to 909 s each on 16 vCPUs (AMD EPYC, Intel Xeon).", "HSE06 single point, 4 runs (165 atoms): 714 to 772 s each on 16 vCPUs (Intel Xeon)."]}